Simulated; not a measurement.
{"formula": "YRh4CuGa2", "space_group": "P4/mmm", "property": "orbital make-up of the electronic states", "method": {"name": "r²SCAN, with Löwdin's projections of the states", "program": "our DFT code", "known_error": "In our tests on 61 crystals, our DFT code and VASP agreed within 0.05 eV on a centre and 1 point on a share nine times in ten, but another choice of orbitals often changes a share by 10 to 60% of itself, and typically moves a centre by 0.1 eV, or by 0.3 for an early metal's d and 0.7 for a metal's p."}, "notes": ["Our DFT code projects the states on free atoms' orbitals, made orthogonal by Löwdin's method, and our own script averages over energy, so counts and shares are approximate.", "A shell's centre is the mean energy of the middle 80% of its filled states, over all its element's atoms, and its marks are the means around their 10% and 90% points. Its count includes its share of the bonds, so a formally empty shell has one too.", "Energies are from the Fermi level, and states are counted down to −12 eV, or −17 for Y 4d, Ga 4s and Ga 4p. A shell may have gaps between its marks, so its centre is a mean and needn't be a level. Weight in a distant band can pull a mark far out, and the centre too.", "Densities of states are of both spins, and are converged to about 5%, except beside narrow peaks and in dips. Those at the Fermi level are averaged over about 0.1 eV, so beside a steep edge they take in its tail.", "The rest of the states lies in shells that aren't named, such as most elements' outer s, or in no orbital, as between the atoms. Most metals' empty p shells aren't projected on, so their neighbours' counts and shares take in part of that weight.", "The d shell of Y is wide enough to take in part of the neighbours' states, so its weight in the filled states and at the Fermi level can be too high."], "values": {"filled_shells": {"Y 4d": {"electrons_per_atom": 2.2, "centre_eV": -3.06, "lower_mark_eV": -6.5, "upper_mark_eV": -1.0}, "Rh 4d": {"electrons_per_atom": 8.4, "centre_eV": -2.32, "lower_mark_eV": -4.3, "upper_mark_eV": -0.7}, "Cu 3d": {"electrons_per_atom": 9.7, "centre_eV": -2.42, "lower_mark_eV": -3.9, "upper_mark_eV": -1.0}, "Ga 4s": {"electrons_per_atom": 1.1, "centre_eV": -6.93, "lower_mark_eV": -8.3, "upper_mark_eV": -2.0}, "Ga 4p": {"electrons_per_atom": 2.1, "centre_eV": -3.39, "lower_mark_eV": -5.3, "upper_mark_eV": -1.0}}, "states_at_the_fermi_level_per_eV_per_atom": 0.4, "mean_states_per_eV_per_atom_in_ranges_from_the_fermi_level": {"−1.5 to 0 eV": 1.09, "−0.3 to 0 eV": 0.6, "0 to 0.3 eV": 0.29, "0 to 1.5 eV": 0.32}, "shares_at_the_fermi_level_percent": {"Rh 4d": 71, "Ga 4p": 10, "Cu 3d": 8, "Y 4d": 5, "Ga 4s": 1, "the rest": 5}, "states_at_the_fermi_level_per_eV_per_atom_of_its_element": {"Y 4d": 0.15, "Rh 4d": 0.57, "Cu 3d": 0.25, "Ga 4s": 0.02, "Ga 4p": 0.16}}, "structure": {"cell": {"a": 4.342, "c": 6.239}, "sites": [["Y", "1a", 0, 0, 0], ["Rh", "4i", 0, 0.5, 0.2728], ["Cu", "1d", 0.5, 0.5, 0.5], ["Ga", "1b", 0, 0, 0.5], ["Ga", "1c", 0.5, 0.5, 0]], "relaxed_in": "r²SCAN", "starting_structure": "a calculated one from the Open Quantum Materials Database"}, "ground_state": {"method": "r²SCAN", "program": "our DFT code", "energy_above_hull_meV_per_atom": 51, "magnetic_order": "none"}, "notes_on_the_results": {"notes": ["Within 1.5 eV of the Fermi level the density of states, per eV and atom and averaged over about 0.1 eV, is highest (1.98) at the lower end of that range. Within 1.5 eV of the Fermi level it is lowest (0.17) at +0.35 eV."]}, "run_times": {"this_property": ["Our DFT code, r²SCAN single point with density of states (8 atoms, 384 k-points, 2,475-point k-mesh for the density of states): 50 s on 4 vCPUs (AMD EPYC)."]}}